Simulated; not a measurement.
{"material": "amorphous Si₃₀Ga₂₆Zn₂₅W₁₉ oxide", "nominal_atomic_percent": {"Ga": 9.25, "O": 64.41, "Si": 10.68, "W": 6.76, "Zn": 8.9}, "how_its_cells_were_made": "The learned potential PET-MAD-S 1.6 cooled 6 melts of about 101 atoms (starting temperature 3700 to 4200 K) at 80 to 92 K/ps, with its pressure corrected to DFT's, to 45% of their starting temperature, and then to 300 K in a few ps. VASP, in r²SCAN+rVV10 without spin, then relaxed each glass's atoms and volume at 0 K. Springs kept the hot anions from pairing. So fast a quench leaves more disorder than a real glass has, and the composition may really crystallise or unmix.", "cells": 6, "density": {"method": "The volume that VASP's r²SCAN+rVV10 gave after the learned potential's quench.", "known_error": "It was 4% from the measured density (root mean square) in 45 oxide glasses and dense films.", "g_per_cm3": 4.49}, "thermal_conductivity": {"method": "Calculated by the harmonic theory of Allen and Feldman, in r²SCAN+rVV10 without spin, by our plane-wave PAW DFT code. That relaxed each cell's atoms again at its volume, to 0.003 eV/Å, and found its force constants by perturbation theory, at 500 eV and Γ. They were interpolated to 4×4×4 wavevectors, with the long-ranged forces of the Born charges. A mode's diffusivity sums its couplings to the others by the heat flux, and we gave that sum's delta function a Gaussian's standard deviation of 1.1 to 1.2 meV, which is four spacings of the lower half of the modes. The modes have Bose–Einstein statistics, and the structure is frozen at every temperature. Anharmonicity, the long free paths of sound waves, any electrons' heat and a film's interfaces are left out.", "known_error": "It usually reads low, and it failed its check on films. For about 55 bulk oxide glasses at room temperature, it gave a median 0.8 of the measured value, and 0.65 to 1.1 for eight in ten. About a quarter of those were measured as diffusivities, which we multiplied by our own heat capacities. For 19 oxide and nitride films the median was 0.8 too, but that range was 0.5 to 1.6, and it predicted the changes between one laboratory's films no better than assuming none. In–Zn and In–Ga–Zn oxides read 0.45 to 0.75, and no oxide of Hf or Zr could be checked. Other temperatures are nearly unchecked, and the cold values can be much lower still, as Si₃N₄'s was at 100 K.", "numerical_tests": "In tests on three to fourteen oxide cells each, other k-points, a higher cutoff or HSE06 moved the value at 300 K by under 2%. Twice the atoms moved Al₂O₃'s by 2%, and SiO₂'s by −1 ± 8%. VASP's force constants, with our own sum, agreed within 3% in two cells.", "at_300_k_w_per_m_k": 0.556, "its_standard_error_over_the_cells": 0.005, "by_cell_at_300_k_w_per_m_k": {"1": 0.559, "2": 0.556, "3": 0.545, "4": 0.572, "5": 0.566, "6": 0.539}, "thermal_diffusivity_at_300_k_mm2_per_s": 0.271, "by_temperature_w_per_m_k": {"100 K": 0.333, "150 K": 0.425, "200 K": 0.484, "250 K": 0.525, "300 K": 0.556, "400 K": 0.599, "500 K": 0.625, "600 K": 0.642}}, "minimum_thermal_conductivity": {"method": "Cahill and Pohl's formula, for comparison, with the speeds of sound from Voigt's averages of VASP's r²SCAN+rVV10 elastic constants. For those a learned potential proposed how the ions follow a strain.", "known_error": "For about 75 oxides and nitrides, the value at 300 K was a median 1.0 times the measured one, and 0.7 to 1.6 for eight in ten. Such cells' Young's moduli average about a fifth under the measured ones, so the speeds are probably a tenth low.", "longitudinal_and_transverse_speeds_km_per_s": [4.15, 2.31], "at_300_k_w_per_m_k": 0.78, "at_high_temperature_w_per_m_k": 0.84}, "thermodynamics": {"method": "Our harmonic sums over the same r²SCAN+rVV10 modes of our DFT code, at constant volume.", "known_error": "They weren't checked against measurements. They leave out anharmonicity, expansion, the glass transition and the configurational entropy.", "heat_capacity_j_per_g_k": {"100 K": 0.201, "150 K": 0.29, "200 K": 0.359, "250 K": 0.414, "300 K": 0.457, "400 K": 0.518, "500 K": 0.557, "600 K": 0.583}, "vibrational_entropy_at_300_k_j_per_k_and_mole_of_atoms": 19.2, "zero_point_energy_mev_per_atom": 80.8}, "vibrations": {"method": "Our sums over the same harmonic r²SCAN+rVV10 modes and Allen–Feldman diffusivities of our DFT code, with the cells pooled. A participation ratio is 1 where all atoms share a mode's energy equally.", "known_error": "They weren't checked against measurements. In four cells of various glasses, VASP's wavenumbers agreed within about 5 cm⁻¹ (root mean square). So small a cell describes the lowest band poorly, and overstates a localised mode's participation ratio.", "columns": ["per cent of the modes", "their mean diffusivity in mm²/s", "per cent of the conductivity at 300 K", "their mean participation ratio at Γ", "per cent of the infrared intensity at Γ, by the Born charges of every cell"], "by_wavenumber_per_cm": {"0 to 100": [10.7, 0.487, 27.4, 0.26, 0.7], "100 to 200": [17.4, 0.362, 31.9, 0.38, 3.2], "200 to 300": [14.6, 0.272, 18.7, 0.39, 6.3], "300 to 400": [12.3, 0.182, 9.5, 0.32, 6.5], "400 to 500": [10.3, 0.12, 4.6, 0.24, 7.1], "500 to 600": [7.6, 0.102, 2.4, 0.17, 8.9], "600 to 700": [5.3, 0.105, 1.4, 0.13, 8.2], "700 to 800": [3.9, 0.097, 0.7, 0.1, 10.0], "800 to 900": [6.0, 0.171, 1.6, 0.13, 22.0], "900 to 1000": [6.0, 0.182, 1.3, 0.15, 13.3], "1000 to 1100": [4.4, 0.117, 0.5, 0.09, 9.2], "1100 to 1200": [1.5, 0.091, 0.1, 0.04, 4.4]}}, "dielectric_response": {"method": "Perturbation theory in r²SCAN+rVV10 by our DFT code, on a shifted 2×2×2 mesh, with the ions' part from the harmonic modes at Γ. One soft mode can dominate that part in a cell, so these are medians over every cell.", "known_error": "These weren't themselves checked against measurements. In 356 oxide cells both constants were a median 2% above those of a method in VASP, whose static constant erred by about 25% against measured oxides. That one was 1.6 to 1.8 times too high for five of nine films with much La or Zr, and only 0.4 to 0.6 of the four highest measured constants, those of Nb₂O₅, SrTa₂O₆, LaLuO₃ and a bismuth borate.", "electronic_dielectric_constant": 3.03, "static_dielectric_constant": 8.35, "mean_born_charges_e": {"Ga": 2.99, "O": -1.79, "Si": 3.34, "W": 4.89, "Zn": 2.17}}, "run_times": ["r²SCAN+rVV10 relaxation, perturbation theory with a field and Allen–Feldman sums in our DFT code, 6 runs (99 to 104 atoms): 499 to 658 s each on 16 vCPUs (AMD EPYC)."]}